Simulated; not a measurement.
{"formula": "AlH3", "space_group": "R-3c", "property": "refractive index and optical absorption", "method": {"name": "r²SCAN by independent particles, moved to HSE06's gap, without excitons, local fields, phonons or spin–orbit coupling", "program": "dft", "known_error": "In our tests on 54 crystals with direct gaps over 1.2 eV, it missed the refractive index measured below the gap by 3% on average, while Abbe numbers were about a quarter too high, and absorption near the edge was often only half the measured."}, "notes": ["The onsets share the error of HSE06's gap. In our tests on 150 semiconductors to which it gave 1 to 4 eV, HSE06 missed the measured gap by 0.3 eV on average, and was up to about 1 eV too narrow in ionic ones.", "The remaining notes are on the crystal's structure and ground state.", "The gap in r²SCAN is typically 20 to 30% too narrow, by our tests."], "values": {"refractive_index_at_long_wavelengths": 1.98, "electronic_permittivity": 3.9, "refractive_index_at_589_nm": 2.03, "refractive_index_at_589_nm_by_polarisation": {"across c": 2.02, "along c": 2.05}, "birefringence_at_long_wavelengths": 0.024, "birefringence_at_589_nm": 0.028, "abbe_number": 27, "onset_of_direct_absorption_at_1_per_μm_eV": 5.32, "onset_above_band_gap_eV": 1.87, "onset_of_direct_absorption_at_10_per_μm_eV": 5.92, "direct_absorption_at_589_nm_per_μm": 0, "efficiency_of_an_ideal_solar_cell_0.5_μm_thick_by_direct_absorption_percent": 0.0}, "structure": {"cell": {"a": 4.434, "c": 11.761}, "sites": [["Al", "6b", 0, 0, 0], ["H", "18e", 0.3728, 0, 0.25]], "relaxed_in": "r²SCAN", "starting_structure": "a calculated one from the Materials Project"}, "measured": ["The measured optical gap is 3.72 eV, at an unstated temperature, by diffuse reflectance, on a powder, taken here to be of the form with space group R-3c (Li et al., Advanced Science, 2025).", "A measured optical gap includes the effect of vibrations, which usually narrow it, by as much as 1 eV in the widest gaps. The exciton's binding lowers it too, and only some calculations include that. It can lie above a calculated one where the gap is indirect or forbidden, or where it is read from a Tauc plot, which depends on the kind of transition that is assumed."], "ground_state": {"method": "r²SCAN", "program": "dft", "energy_above_hull_meV_per_atom": 0, "magnetic_order": "none"}, "notes_on_the_results": {"notes": ["Every transition is moved up by 0.46 eV, which makes the least direct gap 3.59 eV, as in HSE06. The band gap in HSE06 is 3.46 eV, and without phonons nothing is absorbed between the two.", "The transition across r²SCAN's least direct gap, at Γ, is forbidden or nearly so: its Kane energy 2|p|²/m is under 0.01 eV. The first transition at that point whose mean Kane energy is 1 eV or more lies 1.72 eV higher.", "Direct absorption that is under 1 per μm, but can still matter in a thick piece, begins at the least direct gap of 3.59 eV.", "Some polarisation reaches 1 per μm at 5.31 eV, and at 5.57 eV all of them do, a spread of 0.25 eV. By axis, it is first reached at 5.31 eV across c and 5.57 eV along c.", "Up to 11 eV, the mean ε₂, smoothed, has a peak of 11 at 7.2 eV."]}, "run_times": {"this_property": ["HSE06 single point with band energies (8 atoms, 108 k-points, bands at 1 k-point): 4 s on 16 vCPUs (AMD EPYC).", "r²SCAN single point with independent-particle optics, 2 runs (8 atoms, 320 k-points): 3 s (1 k-point for the optics, 12 empty bands) and 11 s (19 empty bands) on 4 vCPUs (AMD EPYC).", "Together these used 2.0 vCPU-minutes."]}}